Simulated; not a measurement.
{"title": "HCl breaking the Si–O back bond of (*O)₂SiF(OH), on amorphous SiO₂ with 4.1 OH per nm², at site 2", "sort": "cleavage of a back bond", "process": "chemical etching, by neutral molecules or atoms in a vacuum, with no ions, light or solvent", "equation": "(*O)₂SiF(OH) + HCl(g) → (*O)SiClF(OH) + *OH", "notation": "A star marks an atom that is bound to the rest of the solid, a dot a dangling bond, and (g) one molecule or atom in the gas.", "surface": "amorphous SiO₂ with 4.1 OH per nm². On the reacting Si atom, F took the place of OH. The values are those of this slab's site 2 alone, and a glass's other sites can differ widely, even with the same formula.", "molecules": ["HCl, hydrogen chloride"], "series": [{"series": "A molecule breaks one of a surface atom's bonds (the proton's relay: none; the surface: amorphous SiO₂ with 4.1 OH per nm²; the site: 2; the bond: to *O (a back bond); the atom's end groups: F(OH); the atom's bonds to the solid: 2)", "what_changes": "the etchant", "here": "HCl"}, {"series": "A molecule breaks one of a surface atom's bonds (the etchant: HCl; the proton's relay: none; the surface: amorphous SiO₂ with 4.1 OH per nm²; the site: 2; the bond: to *O (a back bond); the atom's bonds to the solid: 2)", "what_changes": "the atom's end groups", "here": "F(OH)"}, {"series": "A molecule breaks one of a surface atom's bonds (the etchant: HCl; the proton's relay: none; the atom's end groups: F(OH); the atom's bonds to the solid: 2; the kind of bond: one to the solid)", "what_changes": "the surface and its site", "here": "amorphous SiO₂ with 4.1 OH per nm²; site 2; (*O)₂SiF(OH); bond to *O (a back bond)"}], "method": {"slab": "The slab was cut from a glass that the learned potential PET-MAD-S 1.6 quenched from the melt, and that r²SCAN+rVV10 relaxed to zero stress. Its lower part is held, and the cut bonds there are capped with H or OH. That potential chose which silanols to condense, and annealed the top, and r²SCAN+rVV10 then chose among several forms. For this record DFT relaxed all but the 34 held atoms of the slab's 100 (Si₂₉H₁₁O₅₉F), in a periodic cell of 12.05 by 12.04 Å at 91° (1.45 nm²) that is 25 Å high.", "dft": "Plane-wave PAW DFT, with a cutoff of 570 eV (around which the plane waves fade out), the Γ point alone, Gaussian smearing of 0.01 eV and a dipole correction. Each gas is one molecule in a box, at the same cutoff. Structures were converged on r²SCAN+rVV10's own forces, to 0.03 eV/Å unless a doubt says otherwise, by our optimiser, in which a learned potential only chooses the next point. Each energy is then a single point with a search for lower electronic states, magnetic ones included. The values in HSE06-D3(BJ), rev-vdW-DF2, RPBE and ωB97M-V are such single points on r²SCAN+rVV10's structures, and not those methods' own minima or saddles. RPBE has no dispersion term, so can put a state that dispersion binds, as it does a large adsorbed molecule, far too high.", "search": "Paths were searched with the potential PET-MAD (PET-MAD-S 1.6, learned from r²SCAN without spin), with D3(BJ) added. From 2 choices of reacting atoms it relaxed 187 poses with the bonds half made, tried to climb from 18 of them to saddles, and drove the bonds from 16 other starts, and found 31 paths, repeats included. 7 of the lowest paths were then tried in DFT. The record gives one that runs downhill from the gas if there is one, and otherwise the lowest, preferring those without side reactions. Each saddle has a negative curvature in DFT, and was followed down on both sides. A lower path, or another reaction altogether, may exist. Any barrier between the gas and the path's start wasn't searched for in DFT. Beside those counts, a second search from 27 new starts, with another learned potential, offered DFT two further paths. The lowest product was also sought by a second search, from new starts.", "clusters": "A value “on a cluster” is the slab's in ωB97M-V, plus the named method's less ωB97M-V's on H6ClFO3Si2, which is cut from each structure around the reacting atoms, with H on its 4 cut bonds. A gas is its own cluster. Those runs are the DFT code's, all-electron and scalar-relativistic, with the functionals in x2c-TZVPPall with added diffuse functions, and with no counterpoise correction. CCSD(T) is on restricted Hartree–Fock orbitals, with a frozen core and frozen natural orbitals, in x2c-TZVPPall, and MP2 adds the step to x2c-QZVPPall with diffuse functions, without extrapolating. Whatever the cluster leaves out, such as most of a molecule's binding by dispersion, stays the hybrid's. As a test of the cut, the change from r²SCAN+rVV10 to ωB97M-V in the barrier differs by 0.07 eV between cluster and slab, or 5% of that value. The lowest product has a cluster of its own, around its reacting atoms and any other changed bonds, which is cut from the surface before the step too. No test of that cut is given.", "zero_point_terms": "They are harmonic, from the vibrations of 9 atoms at and around the reacting bonds, with all the others held.", "warnings": "The optimiser's points go through the program's interface for dynamics, which can warn of a trajectory's energy whenever the search jumps to an unrelated structure. A real change of electronic state at a given structure shows against its single point, and is then listed as a doubt."}, "known_errors": ["Where 17 saddles from the same search were set against experiments, mostly for small molecules on silicon and metals, r²SCAN+rVV10's energy from the gas was off by 0.38 eV on average (70% of their mean size), and too low in 16. Against seven measured activation energies of eliminations from silanes, halodisilanes and germanes in the gas, r²SCAN+rVV10 with zero-point terms was off by 0.18 eV on average (8%), and missed our mark on the changes between like reactions (0.28 eV off, or about 100% of their mean size). On those molecules ωB97M-V (7%) and CCSD(T) (5%) met our marks. The highest step of one atom's removal didn't predict the measured activation energies of eight whole etches of Si and SiO₂, and missed our mark. Three of those, all by halogens or their atoms, had a stage for which no path to a stable product was found, and the other five were off by 0.8 eV on average (about 80%).", "In a random 44 steps with a whole barrier, a harder search from another seed moved that by a mean 0.04 eV (3%), and lowered no highest saddle by over 0.05 eV, but in two it found only a barrier 0.3 or 0.5 eV (5 or 48%) higher. Of eight with a partial or stray path, it lowered one by 1.05 eV (75% of those barriers' mean). Of 11 with no barrier, it gave a saddle in one. ", "Energies are electronic ones, extrapolated to no smearing, with no zero-point, thermal or entropy terms and no spin–orbit coupling. They hold for this slab and coverage, and the slab's size wasn't varied for this case."], "doubts": ["This is one patch of 1.5 nm² of one glass, whose sites differ from each other and from other patches'. It has strained small rings, and hollows about 5 Å deep."], "reacting_bonds": {"mechanism_searched": "The reacting Si atom gains Cl, and the O atom from which it parts gains H.", "site_and_mechanism": "directly", "bonds_to_form": ["Si72–Cl101", "O70–H102"], "bonds_to_break": ["Cl101–H102", "Si72–O70"]}, "outcome": "Two saddles were found on the path.", "values": [{"quantity": "barrier", "definition": "The energy of saddle 1 less that of the adsorbed complex. It's the path's largest rise from a minimum to a later saddle. The path itself starts 0.31 eV above the latter, and no barrier between those two was calculated.", "eV": {"r²SCAN+rVV10": 1.32, "CCSD(T) on a cluster": 1.44, "HSE06-D3(BJ)": 1.37, "rev-vdW-DF2": 1.37, "RPBE": 1.68, "ωB97M-V": 1.31}, "agreement": "The slab's 4 methods with dispersion span 0.06 eV, or 5% of r²SCAN+rVV10's value.", "zero_point_term_to_add_eV": {"r²SCAN+rVV10": 0.06}}, {"quantity": "saddle's energy from the gas", "definition": "The energy of saddle 1 less that of the reactants apart. It's negative where the saddle lies below the gas's level.", "eV": {"r²SCAN+rVV10": 0.8, "CCSD(T) on a cluster": 1.03, "HSE06-D3(BJ)": 0.87, "rev-vdW-DF2": 0.9, "RPBE": 1.53, "ωB97M-V": 0.89}, "agreement": "The slab's 4 methods with dispersion agree on the sign, and span 0.10 eV, or 12% of r²SCAN+rVV10's value. RPBE, without dispersion, has the same sign as r²SCAN+rVV10.", "zero_point_term_to_add_eV": {"r²SCAN+rVV10": 0.12}}, {"quantity": "reverse barrier", "definition": "The energy of saddle 1 less that of the path's end. It's the largest such rise on the way back from the path's end.", "eV": {"r²SCAN+rVV10": 0.49, "CCSD(T) on a cluster": 0.64, "HSE06-D3(BJ)": 0.52, "rev-vdW-DF2": 0.51, "RPBE": 0.7, "ωB97M-V": 0.59}, "agreement": "The slab's 4 methods with dispersion span 0.10 eV, or 20% of r²SCAN+rVV10's value.", "zero_point_term_to_add_eV": {"r²SCAN+rVV10": 0.01}}, {"quantity": "adsorption energy", "definition": "The energy of the adsorbed complex less that of the reactants apart. It's negative where the gas binds, before it reacts. Only places near the reacting sites were searched.", "eV": {"r²SCAN+rVV10": -0.51, "CCSD(T) on a cluster": -0.41, "HSE06-D3(BJ)": -0.49, "rev-vdW-DF2": -0.47, "RPBE": -0.15, "ωB97M-V": -0.42}, "agreement": "The slab's 4 methods with dispersion agree on the sign, and span 0.09 eV, or 18% of r²SCAN+rVV10's value. RPBE, without dispersion, has the same sign as r²SCAN+rVV10.", "zero_point_term_to_add_eV": {"r²SCAN+rVV10": 0.06}}, {"quantity": "reaction energy", "definition": "The energy of the path's end less that of the reactants apart. It's negative where the step releases energy. The product is the minimum in which this path ends, and may not be the lowest.", "eV": {"r²SCAN+rVV10": 0.31, "CCSD(T) on a cluster": 0.4, "HSE06-D3(BJ)": 0.35, "rev-vdW-DF2": 0.39, "RPBE": 0.83, "ωB97M-V": 0.31}, "agreement": "The slab's 4 methods with dispersion agree on the sign, and span 0.08 eV, or 26% of r²SCAN+rVV10's value. RPBE, without dispersion, has the same sign as r²SCAN+rVV10.", "zero_point_term_to_add_eV": {"r²SCAN+rVV10": 0.11}}, {"quantity": "reaction energy to the lowest product found"}], "rate_constants": {"about": "log₁₀ of rates in s⁻¹ over one saddle at one site, by harmonic transition-state theory. Each takes its method's energies, and r²SCAN+rVV10's quantum vibrations of the atoms that the zero-point terms cover, with those under 50 cm⁻¹ raised to that. The spread is that of the methods with dispersion. It isn't the whole error, since tunnelling, other paths, anharmonic motion and the other atoms' entropy are left out. None is given where a barrier is too low for the theory, or from a molecule that the method binds by under 3kT. They haven't been checked against measurements, and aren't rates of growth or etching.", "tables": [{"of": "From the gas over saddle 1. It's for a free site and an ideal gas at 1 Torr, and holds while adsorbed molecules mostly desorb again. None is given where they would mostly fill the site.", "rates": [{"celsius": 25, "log10_per_second": {"r²SCAN+rVV10": -13.3, "CCSD(T) on a cluster": -17.2, "HSE06-D3(BJ)": -14.5, "rev-vdW-DF2": -14.9, "RPBE": -25.6, "ωB97M-V": -14.8}, "spread_in_decades": 3.9}, {"celsius": 250, "log10_per_second": {"r²SCAN+rVV10": -6.7, "CCSD(T) on a cluster": -8.9, "HSE06-D3(BJ)": -7.4, "rev-vdW-DF2": -7.6, "RPBE": -13.7, "ωB97M-V": -7.6}, "spread_in_decades": 2.2}, {"celsius": 600, "log10_per_second": {"r²SCAN+rVV10": -3.1, "CCSD(T) on a cluster": -4.4, "HSE06-D3(BJ)": -3.5, "rev-vdW-DF2": -3.7, "RPBE": -7.3, "ωB97M-V": -3.6}, "spread_in_decades": 1.3}]}, {"of": "From the adsorbed complex over saddle 1. The molecule can desorb instead, so this doesn't rank gases by how readily they react.", "rates": [{"celsius": 25, "log10_per_second": {"r²SCAN+rVV10": -11.2, "CCSD(T) on a cluster": -13.3, "HSE06-D3(BJ)": -12.1, "rev-vdW-DF2": -12.2, "RPBE": -17.4, "ωB97M-V": -11.1}, "spread_in_decades": 2.2}, {"celsius": 250, "log10_per_second": {"r²SCAN+rVV10": -1.2, "CCSD(T) on a cluster": -2.4, "HSE06-D3(BJ)": -1.7, "rev-vdW-DF2": -1.7, "RPBE": null, "ωB97M-V": -1.1}, "spread_in_decades": 1.3}, {"celsius": 600, "log10_per_second": {"r²SCAN+rVV10": 4.1, "CCSD(T) on a cluster": 3.4, "HSE06-D3(BJ)": 3.8, "rev-vdW-DF2": 3.8, "RPBE": null, "ωB97M-V": 4.2}, "spread_in_decades": 0.8}]}, {"of": "Backwards from the path's end over saddle 1.", "rates": [{"celsius": 25, "log10_per_second": {"r²SCAN+rVV10": 3.4, "CCSD(T) on a cluster": 0.9, "HSE06-D3(BJ)": 2.9, "rev-vdW-DF2": 3.1, "RPBE": -0.2, "ωB97M-V": 1.7}, "spread_in_decades": 2.5}, {"celsius": 250, "log10_per_second": {"r²SCAN+rVV10": 6.9, "CCSD(T) on a cluster": 5.5, "HSE06-D3(BJ)": 6.6, "rev-vdW-DF2": 6.7, "RPBE": 4.9, "ωB97M-V": 5.9}, "spread_in_decades": 1.4}, {"celsius": 600, "log10_per_second": {"r²SCAN+rVV10": 8.7, "CCSD(T) on a cluster": 7.9, "HSE06-D3(BJ)": 8.5, "rev-vdW-DF2": 8.6, "RPBE": 7.5, "ωB97M-V": 8.1}, "spread_in_decades": 0.8}]}]}, "notes": ["The path was built on another form of the surface, to which the potential relaxed it. In DFT that lies 0.04 eV below the prepared one, whose place it takes as the reference."], "states": {"about": "All of these are r²SCAN+rVV10's, unless a key names another method. An atom's number is its place in the cell, and a bonded neighbour is any atom within about 1.3 times the sum of the covalent radii, which at a saddle can be a mere contact. Energies count from the surface before the step, with any arriving gas far away. An imaginary wavenumber is from DFT's curvature along a direction that the optimiser's model gave, so its size is a lower limit. Stiff vibrations are the harmonic ones above 1300 cm⁻¹, of the atoms around the reacting bonds alone. A slab's gap and edges are those of the whole thin slab at its k-points, surface states and underside included, so they aren't the material's own. Where a molecule has no bound empty level, its LUMO is a state of its box. The dipole is the whole cell's, and is positive where its positive end is on top.", "in_order": [{"state": "the surface before the step", "is": "a minimum", "lengths_Å": {"Si72–O70": 1.61}, "stiff_vibrations_per_cm": [3567], "bonded_neighbours_Å": {"O70": "Si79 1.61, Si72 1.61", "Si72": "F100 1.59, O94 1.59, O70 1.61, O60 1.63"}, "bader_charges_e": {"O70": -1.68, "Si72": 3.36}, "gap_eV": {"r²SCAN+rVV10": 6.39, "HSE06-D3(BJ)": 7.5}, "band_edges_from_the_vacuum_eV": {"r²SCAN+rVV10": {"highest_filled": -8.2, "lowest_empty": -1.81}, "HSE06-D3(BJ)": {"highest_filled": -9.12, "lowest_empty": -1.62}}, "dipole_e_Å": -0.41, "angles_deg": {"Si72–O70–Si79": 141}}, {"state": "the arriving gas", "is": "a molecule of HCl", "lengths_Å": {"Cl101–H102": 1.28}, "stiff_vibrations_per_cm": [2973], "bonded_neighbours_Å": {"Cl101": "H102 1.28", "H102": "Cl101 1.28"}, "bader_charges_e": {"Cl101": -0.29, "H102": 0.29}, "homo_lumo_gap_eV": {"r²SCAN+rVV10": 7.77, "HSE06-D3(BJ)": 8.29}}, {"state": "the adsorbed complex", "is": "a minimum off the path, the lowest that was found with the gas whole, which may lie at another site", "energy_eV": -0.51, "lengths_Å": {"Cl101–H102": 1.33, "H102–O96": 1.66, "Cl101–H93": 2.39}, "stiff_vibrations_per_cm": [2265, 3568], "bonded_neighbours_Å": {"H93": "O92 0.97", "O96": "H97 0.97, Si74 1.63", "Cl101": "H102 1.33", "H102": "Cl101 1.33"}, "bader_charges_e": {"H93": 0.62, "O96": -1.44, "Cl101": -0.44, "H102": 0.42, "sum over the atoms from the gas": -0.02}, "gap_eV": {"r²SCAN+rVV10": 6.41, "HSE06-D3(BJ)": 7.53}, "dipole_e_Å": -0.65}, {"state": "the path's start", "is": "a minimum", "energy_eV": -0.2, "lengths_Å": {"Si72–Cl101": 3.88, "O70–H102": 1.94, "Cl101–H102": 1.3, "Si72–O70": 1.63}}, {"state": "saddle 1", "is": "a saddle", "energy_eV": 0.8, "lengths_Å": {"Si72–Cl101": 2.54, "O70–H102": 1.0, "Cl101–H102": 1.99, "Si72–O70": 1.76}, "angles_deg": {"H102–Cl101–Si72": 58, "O70–Si72–Cl101": 74, "Cl101–H102–O70": 122, "Si72–O70–H102": 106}, "imaginary_wavenumber_per_cm": 102, "stiff_vibrations_per_cm": [3108, 3768], "bonded_neighbours_Å": {"O70": "H102 1.00, Si79 1.70, Si72 1.76", "Si72": "O60 1.60, O94 1.62, O70 1.76, F100 1.61, Cl101 2.54", "Cl101": "Si72 2.54", "H102": "O70 1.00"}, "bader_charges_e": {"O70": -1.56, "Si72": 3.32, "Cl101": -0.72, "H102": 0.67, "sum over the atoms from the gas": -0.06}, "gap_eV": {"r²SCAN+rVV10": 6.0, "HSE06-D3(BJ)": 6.96}, "dipole_e_Å": -0.4}, {"state": "intermediate 1", "is": "a minimum", "energy_eV": 0.78, "lengths_Å": {"Si72–Cl101": 2.31, "O70–H102": 0.98, "Cl101–H102": 2.21, "Si72–O70": 1.8}}, {"state": "saddle 2", "is": "a saddle", "energy_eV": 0.79, "lengths_Å": {"Si72–Cl101": 2.22, "O70–H102": 0.97, "Cl101–H102": 2.25, "Si72–O70": 1.88}, "angles_deg": {"H102–Cl101–Si72": 65, "O70–Si72–Cl101": 80, "Cl101–H102–O70": 103, "Si72–O70–H102": 111}, "imaginary_wavenumber_per_cm": 38, "stiff_vibrations_per_cm": [3636, 3851], "bonded_neighbours_Å": {"O70": "H102 0.97, Si79 1.70, Si72 1.88", "Si72": "O60 1.61, O94 1.65, O70 1.88, F100 1.62, Cl101 2.22", "Cl101": "Si72 2.22", "H102": "O70 0.97"}, "bader_charges_e": {"O70": -1.51, "Si72": 3.3, "Cl101": -0.76, "H102": 0.66, "sum over the atoms from the gas": -0.1}, "gap_eV": {"r²SCAN+rVV10": 5.95, "HSE06-D3(BJ)": 7.07}, "dipole_e_Å": -0.39}, {"state": "the path's end", "is": "a minimum", "energy_eV": 0.31, "lengths_Å": {"Si72–Cl101": 2.03, "O70–H102": 0.96, "Cl101–H102": 2.61, "Si72–O70": 3.09}, "stiff_vibrations_per_cm": [3823, 3855], "bonded_neighbours_Å": {"O70": "H102 0.96, Si79 1.63", "Si72": "F100 1.58, O60 1.61, O94 1.62, Cl101 2.03", "Cl101": "Si72 2.03", "H102": "O70 0.96"}, "bader_charges_e": {"O70": -1.44, "Si72": 3.29, "Cl101": -0.78, "H102": 0.61, "sum over the atoms from the gas": -0.16}, "gap_eV": {"r²SCAN+rVV10": 6.3, "HSE06-D3(BJ)": 7.39}, "dipole_e_Å": -0.48}]}, "structures": {"about": "Positions in Å of the reacting groups and the atoms that hold them, with the vacuum along +z. The minima and saddles are r²SCAN+rVV10's. The slab is periodic in its plane, so two bonded atoms may be printed a cell apart.", "the path's start": "O60 8.00 5.93 13.02; O70 9.71 6.76 14.92; Si72 8.57 5.67 14.49; Si79 11.33 6.46 14.89; O94 7.40 5.60 15.60; F100 9.31 4.27 14.49; Cl101 8.31 8.42 17.21; H102 9.08 8.04 16.23", "saddle 1": "O60 7.98 5.98 13.09; O70 9.84 6.70 15.05; Si72 8.45 5.74 14.60; Si79 11.50 6.33 14.95; O94 7.45 5.22 15.77; F100 9.38 4.43 14.50; Cl101 7.53 7.95 15.44; H102 9.48 7.58 15.36", "saddle 2": "O60 7.95 6.01 13.11; O70 9.77 6.86 14.97; Si72 8.18 5.90 14.70; Si79 11.40 6.38 14.91; O94 6.96 5.13 15.51; F100 9.17 4.62 14.81; Cl101 7.37 7.79 15.54; H102 9.59 7.78 15.23", "the path's end": "O60 7.72 5.94 13.09; O70 9.76 7.51 14.56; Si72 7.20 5.78 14.60; Si79 11.16 6.73 14.84; O94 5.86 4.88 14.77; F100 8.36 5.02 15.36; Cl101 6.84 7.51 15.61; H102 9.39 8.00 15.30"}, "run_times": ["r²SCAN+rVV10 relaxation, with the learned potential PET-MAD choosing the steps, 11 runs (100 to 102 atoms): 34 to 235 s each on 16 vCPUs (AMD EPYC, Intel Xeon).", "r²SCAN+rVV10 single point, with a search for lower electronic states, 16 runs (100 to 102 atoms): 39 to 114 s each on 16 vCPUs (AMD EPYC, Intel Xeon).", "search for the lowest product with the learned potential PET-MAD and D3(BJ) (102 atoms): 711 s on 16 vCPUs (AMD EPYC).", "search for the step's paths with the learned potential PET-MAD and D3(BJ) (102 atoms): 2,171 s on 16 vCPUs (Intel Xeon).", "starts for a second search with the learned potential PET-MAD and D3(BJ) (102 atoms): 243 s on 8 vCPUs (AMD EPYC).", "searches for saddles and their ends with a learned potential, and not DFT (102 atoms): 105 s on one shared H100.", "single points on a second search's paths with the learned potential PET-MAD and D3(BJ) (102 atoms): 126 s on 4 vCPUs (Intel Xeon).", "r²SCAN+rVV10 relaxation of a molecule in the DFT code, with the learned potential PET-MAD choosing the steps (2 atoms): 14 s on 8 vCPUs (AMD EPYC).", "r²SCAN+rVV10 single point of a molecule in the DFT code, with a search for lower electronic states (2 atoms): 14 s on 8 vCPUs (AMD EPYC).", "r²SCAN+rVV10 search for saddles and their ends in the DFT code, with the learned potential PET-MAD choosing the steps (102 atoms): 1,442 s on 16 vCPUs (AMD EPYC).", "first guesses at the step's saddles with the learned potential PET-MAD and D3(BJ) (102 atoms): 401 s on 16 vCPUs (AMD EPYC).", "relaxations with a learned potential, and not DFT (102 atoms): 58 s on one shared H100.", "checks of the proposed structures with the learned potential PET-MAD and D3(BJ) (102 atoms): 90 s on 8 vCPUs (AMD EPYC).", "rev-vdW-DF2 single point, with a search for lower electronic states, 2 runs (100 to 102 atoms): 29 to 102 s each on 16 vCPUs (AMD EPYC, Intel Xeon).", "RPBE single point, with a search for lower electronic states, 2 runs (100 to 102 atoms): 19 to 33 s each on 16 vCPUs (AMD EPYC, Intel Xeon).", "HSE06-D3(BJ) single point, with a search for lower electronic states, 2 runs (100 to 102 atoms): 11 to 12 s each on one H200.", "ωB97M-V single point, with a search for lower electronic states, 2 runs (100 to 102 atoms): 22 to 30 s each on one H200.", "rev-vdW-DF2 single point of a molecule in the DFT code, with a search for lower electronic states (2 atoms): 11 s on 8 vCPUs (AMD EPYC).", "RPBE single point of a molecule in the DFT code, with a search for lower electronic states (2 atoms): 6 s on 8 vCPUs (AMD EPYC).", "HSE06-D3(BJ) single point of a molecule in the DFT code, with a search for lower electronic states (2 atoms): 11 s on 8 vCPUs (AMD EPYC).", "ωB97M-V single point of a molecule in the DFT code, with a search for lower electronic states (2 atoms): 27 s on 8 vCPUs (AMD EPYC).", "rev-vdW-DF2 single points on 4 structures in the DFT code, with a search for lower electronic states (102 atoms): 256 s on 16 vCPUs (Intel Xeon).", "RPBE single points on 4 structures in the DFT code, with a search for lower electronic states (102 atoms): 113 s on 16 vCPUs (AMD EPYC).", "HSE06-D3(BJ) single points on 4 structures in the DFT code, with a search for lower electronic states (102 atoms): 48 s on one H200.", "ωB97M-V single points on 4 structures in the DFT code, with a search for lower electronic states (102 atoms): 91 s on one H200.", "r²SCAN+rVV10 force constants by finite differences in the DFT code, 5 runs (100 to 102 atoms): 337 to 637 s each on 16 vCPUs (AMD EPYC).", "r²SCAN+rVV10 force constants by finite differences in the DFT code (2 atoms): 23 s on 8 vCPUs (AMD EPYC).", "single points of a molecule or a capped cluster in HSE06-D3(BJ), ωB97M-V, r²SCAN+rVV10, in a triple-zeta basis, in the DFT code, 8 runs (2 to 13 atoms): 3 to 12 s each on 8 vCPUs (AMD EPYC, AMD EPYC 9755, Intel Xeon).", "CCSD(T) of a molecule or a capped cluster in a triple-zeta basis, with MP2 in a quadruple-zeta one, in the DFT code, 7 runs (11 to 13 atoms): 25 to 64 s each on 16 vCPUs (AMD EPYC, AMD EPYC 9755, Intel Xeon).", "CCSD(T) of a molecule or a capped cluster in a triple-zeta basis, with MP2 in a quadruple-zeta one, in the DFT code (2 atoms): 3 s on 8 vCPUs (AMD EPYC)."]}